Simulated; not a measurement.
{"formula": "Sm2CoScO6", "space_group": "P2_1/c", "property": "point defect", "of": {"defect": "Sc vacancy"}, "method": {"name": "HSE06 supercell at one k-point, with the atoms held where r²SCAN left them after a search in PBEsol, and corrected for its size", "program": "VASP 6.6.1, with our DFT code for the band gap and the permittivities, and pydefect 0.10.1 for the correction"}, "notes": ["Charges from +1 to −3 were calculated, in a supercell of 80 atoms whose images lie 10.8 Å apart. There, at one mean-value k-point, away from Γ, VASP relaxed 33 defect structures with PBEsol, and then, with r²SCAN, the best at each charge that the defect held. A relaxation stops, often at its first step in the second functional, once it is predicted to gain under 4 meV more in the first or 8 meV in the second, and that gain is counted. One that runs out of steps may have up to 50 meV left. The size correction (after Kumagai and Oba) uses a static permittivity of 17.7 to 19.8 by axis.", "At a charge of −1 or above, the vacancy's holes can bond the anions around it in many ways. So further starting structures brought those anions together, or moved one towards the empty site. The most promising new structures, if any, were also relaxed in r²SCAN, and count where it finds them clearly lower. A still lower one isn't ruled out. This method has missed carriers that trap themselves on low-spin Co in its oxides, so it may miss one on Co here, and a level near a band edge may in truth be deeper.", "Only the nearest neighbours are listed, so longer bonds may be left out. The host's Co may turn high-spin beside a defect, which wasn't sought, so lower states may have been missed.", "HSE06 may make the gap of a non-magnetic compound of Co far too wide, as it does pyrite's by over 1 eV, so levels may lie nearer one edge or both than is given.", "The remaining notes are on the crystal's structure and ground state.", "Sm is calculated as trivalent, with its 4f electrons held in the core, so their moment and levels are left out. Its PAW file is pslibrary's, regenerated with an added f projector that was set by agreement with VASP.", "Sm's empty 4f level may really lie below the conduction band, and narrow the gap.", "The gap in r²SCAN is usually too narrow, unless a real 4f level lies inside it."], "caution": "Some of these results are doubtful; see the notes after them.", "structure": {"cell": {"a": 5.378, "b": 5.567, "c": 9.348, "beta": 124.58}, "sites": [["Sm", "4e", 0.2346, 0.0569, 0.7495], ["Co", "2a", 0, 0, 0], ["Sc", "2d", 0.5, 0, 0.5], ["O", "4e", 0.143, 0.2135, 0.4504], ["O", "4e", 0.2396, 0.6965, 0.4523], ["O", "4e", 0.3322, 0.0264, 0.2398]], "relaxed_in": "r²SCAN", "starting_structure": "a calculated one from the Alexandria database"}, "values": {"host_band_gap_eV": 4.3, "stable_charges": [0, -2, -3], "further_charges_may_be_stable": true, "transition_levels": [{"charges": "0/-2", "above_valence_band_eV": 0.62, "below_conduction_band_eV": 3.68}, {"charges": "-2/-3", "above_valence_band_eV": 1.35, "below_conduction_band_eV": 2.95}]}, "ground_state": {"method": "r²SCAN", "program": "our DFT code", "energy_above_hull_meV_per_atom": 9, "magnetic_order_without_4f_moments": "none"}, "notes_on_the_results": {"notes": ["VASP then ran HSE06 on five of the defect's structures and on the perfect cell, with the atoms held. Those are the states that were stable in r²SCAN or might become so, and the hybrid hasn't tested any other charge. The valence-band top is the perfect cell's highest level, moved by r²SCAN's step from its k-point to the true top, and the gap of 4.3 eV is HSE06's by our DFT code. The 4f electrons of Sm are held in the core, so any band edge, level or trapping that they would bring is left out.", "As the Fermi level rises through the gap, the defect's charge goes from 0 to −2, then −3. (0/−2) lies 0.62 eV above the valence-band top and 3.68 eV below the conduction-band bottom. It takes more than one electron at once (negative U), and there the charge −1 lies 0.48 eV higher. (−2/−3) lies 1.35 eV above the valence-band top and 2.95 eV below the conduction-band bottom. No positive state was found to be stable in the gap.", "Counting from the valence-band top, the study from r²SCAN's energies, in the same gap, has (0/−2) unsettled at 0.61 eV; (−2/−3) at 1.98 eV. Not all of that study's levels are settled.", "At a charge of −3, its 6 nearest O (at first 2.07 Å away) move about 0.05 Å outwards. At a charge of −2, with one unpaired electron and 85% of the atoms' spin on one Co, its 6 nearest O (at first 2.07 Å away) move about 0.05 Å outwards. At a charge of 0, with one unpaired electron and 87% of the atoms' spin on two Co, one O atom nearby moves 1.1 Å, and then has 1 O at 1.51 Å.", "At a charge of 0, HSE06 leaves a force of 1.5 eV/Å, net of any in the perfect cell, on an atom, so that state might gain up to some tenths of an eV by relaxing.", "The study in r²SCAN has these doubts, which the hybrid hasn't tested. With the Fermi level at the conduction-band bottom, Co on Sc's site and a distant vacancy of Co together cost 0.6 eV less, so there this vacancy may turn into such a pair."], "on_the_method": {"known_error": "This sort of defect wasn't checked systematically, but donors' levels deeper than 0.1 eV were 0.3 eV from measured ones on average, and anion vacancies' 0.5 eV."}}, "run_times": {"this_property": ["Our DFT code, r²SCAN single point (20 atoms, 36 k-points): 12 s on 4 vCPUs (Intel Xeon).", "Our DFT code, HSE06 single point with band energies (20 atoms, 54 k-points, bands at 3 k-points): 1.9 min on 16 vCPUs (AMD EPYC).", "Our DFT code, r²SCAN single point with band energies (20 atoms, 90 k-points, bands at 4 k-points): 24 s on 4 vCPUs (Intel Xeon).", "Our DFT code, r²SCAN DFPT Γ-point phonons, permittivity and Born charges with their ground state (20 atoms, 72 k-points, 288-point k-mesh for the field's response in a reduced basis): 17 min on 16 vCPUs (Intel Xeon).", "pydefect, finite-size charge corrections, 44 runs: 1 to 4 s each on 4 vCPUs, summing to 1.8 min.", "Its runs, timed or not, include those on the perfect crystal, and the semilocal search for the defect's structures."]}}